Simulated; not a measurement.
{"formula": "Cu3(AsF6)F6", "space_group": "Im-3m", "property": "magnetic moments under pressure", "method": {"name": "r²SCAN, from cells of slightly less and more volume with the shape and atoms relaxed, at 0 K", "program": "dft", "known_error": "In our tests of r²SCAN on three strongly magnetic metals, the net moment's fall with pressure was within 12% of the measured one in two of them, but three times too small in YFe₂, and in 29 crystals whose d ln m/d ln V was 1 or more, another meta-GGA found no magnetic order in half, and typically differed by a factor of two in the rest."}, "notes": ["The remaining notes are on the crystal's structure and ground state.", "Without a U, r²SCAN can turn an insulating oxide or halide with moments into a metal.", "r²SCAN can give a metal moments that are too large, or that the real one lacks, and can choose the wrong order."], "values": {"log_moment_slope_with_log_volume": 0.08, "hydrostatic_bulk_modulus_GPa": 90.1}, "structure": {"cell": {"a": 7.601}, "sites": [["Cu", "6b", 0, 0.5, 0.5], ["As", "2a", 0, 0, 0], ["F", "12d", 0.25, 0, 0.5], ["F", "12e", 0.2275, 0, 0]], "relaxed_in": "r²SCAN", "starting_structure": "a calculated one from the Materials Project"}, "ground_state": {"method": "r²SCAN", "program": "dft", "energy_above_hull_meV_per_atom": 53, "magnetic_order": "antiferromagnetic"}, "notes_on_the_results": {"notes": ["With 2% less and more volume (steps of 0.02 in ln V), and the shape and atoms relaxed, in the same magnetic order, the pressure changes by +1.90 and −1.70 GPa, which is a bulk modulus of 90.1 GPa.", "The integral of the spin density's size, which is 0.20 μB per atom, changes by −0.19% when squeezed and by +0.14% when stretched, so d ln m/d ln V is 0.08.", "The remaining notes are on the crystal's structure and ground state.", "The ground state's Fermi level lies about 0.2 eV below a gap of about 0.9 eV, with 2 holes between them for every 32 atoms."]}, "run_times": {"this_property": ["r²SCAN relaxation in a fixed cell, 3 runs (32 atoms, 256 k-points, spin-polarised): from 20 s (1 step) to 30 s (4 steps) on 16 vCPUs (AMD EPYC), summing to 75 s."]}}